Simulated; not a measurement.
{"formula": "BaSr4Ni", "space_group": "C2/c", "property": "electric field gradients and quadrupole couplings", "method": {"name": "r²SCAN", "program": "our DFT code", "known_error": "These runs use our DFT code's usual PAW data, as the ground state did."}, "notes": ["The gradients are for atoms at rest. Vzz is the tensor's principal value of largest size. A coupling is the size of eQVzz/h, for the isotope's tabulated quadrupole moment Q (Stone, IAEA, INDC(NDS)-0833, 2021). A site's number counts its element's sites in the structure's order.", "The gradients are those of the magnetic state, whose order, uneven filling of the orbitals or slight distortion can give a site a gradient or an asymmetry that the structure's symmetry forbids. Where it makes a site's atoms differ, the largest is given. An NQR line leaves out the hyperfine field of that order, which would split it.", "The remaining notes are on the crystal's structure and ground state.", "r²SCAN can give a metal moments that are too large, or that the real one lacks, and can choose the wrong order."], "caution": "Some of these results are doubtful; see the notes after them.", "values": {"sites": {"Ba": {"Vzz_1e21_V_per_m2": -1.69, "asymmetry": 0.94, "isotope": "137Ba", "quadrupole_coupling_size_MHz": 9.67, "highest_NQR_line_MHz": 5.5}, "Sr1": {"Vzz_1e21_V_per_m2": -3.71, "asymmetry": 0.1, "isotope": "87Sr", "quadrupole_coupling_size_MHz": 27.4, "highest_NQR_line_MHz": 4.56}, "Sr2": {"Vzz_1e21_V_per_m2": -5.0, "asymmetry": 0.2, "isotope": "87Sr", "quadrupole_coupling_size_MHz": 36.8, "highest_NQR_line_MHz": 6.12}, "Ni": {"Vzz_1e21_V_per_m2": 0.9, "asymmetry": 0.19, "isotope": "61Ni", "quadrupole_coupling_size_MHz": 3.54, "highest_NQR_line_MHz": 1.78}}}, "structure": {"cell": {"a": 19.471, "b": 7.453, "c": 8.307, "beta": 106.62}, "sites": [["Ba", "4e", 0, 0.0851, 0.25], ["Sr", "8f", 0.1066, 0.4113, 0.9493], ["Sr", "8f", 0.2048, 0.072, 0.6624], ["Ni", "4c", 0.25, 0.25, 0]], "relaxed_in": "r²SCAN", "starting_structure": "a calculated one from the Alexandria database"}, "ground_state": {"method": "r²SCAN", "program": "our DFT code", "energy_above_hull_meV_per_atom": null, "magnetic_order": "ferromagnetic"}, "notes_on_the_results": {"notes": ["The gradient at Ni is less sure than the known error says. In our repeats of gradients over 0.3 × 10²¹ V/m² that passed our other checks, our DFT code's and VASP's sizes differed by over a quarter at 17 of 48 sites of Ni, against 4% of the sites of most other elements.", "At Sr1, Sr2 and Ni, a coarser mesh of k-points may change the gradient by up to a quarter, or by 0.04 × 10²¹ V/m² where it is small.", "Where the asymmetry is near 1, Vzz's sign and axis say little.", "The remaining notes are on the crystal's structure and ground state.", "We don't give the energy above the hull, which is in doubt."]}, "run_times": {"this_property": ["Our DFT code, r²SCAN single point with electric field gradients (12 atoms, 360 k-points, spin-polarised): 6.9 min on 16 vCPUs (Intel Xeon).", "Our DFT code, r²SCAN single point with electric field gradients on a coarser k-mesh as a check (12 atoms, 200 k-points, spin-polarised): 3.6 min on 16 vCPUs (Intel Xeon).", "Together these used 2.8 vCPU-hours."]}}